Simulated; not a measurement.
{"formula": "PdO2", "space_group": "P4_2/mnm", "property": "electron–phonon coupling and superconductivity", "method": {"name": "An attempt at harmonic phonons and their coupling to the electrons by linear response in r²SCAN, without spin–orbit coupling", "program": "dft", "known_error": "In our tests, several metals that have been made had an imaginary phonon in PBEsol, and of the 48 that didn't, three had one in r²SCAN."}, "notes": ["The run wasn't on the structure given, but on the one to which it relaxes again in r²SCAN without moments.", "The remaining notes are on the crystal's structure and ground state.", "A real form can lie above another if it is made at high pressure or temperature. DFT can also misrank two forms, as r²SCAN puts rutile above anatase, and hcp Co above bcc.", "Without a U, r²SCAN can turn an insulating oxide or halide with moments into a metal.", "r²SCAN can give a metal moments that are too large, or that the real one lacks, and can choose the wrong order."], "caution": "The crystal's structure or ground state is in some doubt; see the notes after the results.", "structure": {"cell": {"a": 4.52, "c": 3.14}, "sites": [["Pd", "2a", 0, 0, 0], ["O", "4f", 0.3082, 0.3082, 0]], "relaxed_in": "r²SCAN", "starting_structure": "a calculated one from the Materials Project"}, "values": {"electron_phonon_coupling_lambda": null, "superconducting_temperature_K": null}, "ground_state": {"method": "r²SCAN", "program": "dft", "energy_above_hull_meV_per_atom": 47, "magnetic_order": "ferromagnetic", "kind_of_order_is_decided_in_this_method": false}, "notes_on_the_results": {"notes": ["No value is given. The ground state has moments, which a run in PBEsol didn't keep, and this calculation is of the crystal without them.", "In r²SCAN it has an imaginary harmonic phonon, of 26.2i meV at Γ. The crystal may distort, or be held by its atoms' own motion, or the functional may be wrong. In that phonon, O has 100% of the atoms' mean square displacement. That displacement is 100% in the plane of a and b. Of the mean square motion between O and its nearest neighbours (Pd), nearly all is across the bonds.", "The remaining notes are on the crystal's structure and ground state.", "The crystal lies 47 meV per atom above another structure of this formula, one built by analogy with a form of PtO₂, in space group Pnnm.", "The magnetic order is undecided, since the lowest states are too close to rank with confidence."]}, "run_times": {"this_property": ["r²SCAN single point, 2 runs (6 atoms): 4 s (128 k-points) and 9 s (1,408 k-points) on 4 vCPUs.", "r²SCAN relaxation (6 atoms, 588 k-points, 4 steps): 3 s on one H100 GPU.", "r²SCAN DFPT electron–phonon coupling with its ground state, Boltzmann resistivity and Eliashberg equations, stopped early after an imaginary phonon (6 atoms, 432 k-points, 16-point q-mesh): 67 s on 16 vCPUs (Intel Xeon).", "Together these used 19 vCPU-minutes and 3 s of an H100."]}}